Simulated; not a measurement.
{"material": "amorphous C₈₁H₁₉ at 3.217 g/cm³", "family": "covalent amorphous films", "design": {"base": "C", "second": "H", "second_percent": 19, "third": null, "third_percent": 0, "fourth": null, "fourth_percent": 0, "packing": 105}, "nominal_atomic_percent": {"C": 81.0, "H": 19.0}, "method": "One cell of this glass, which learned potentials quenched from the melt and DFT then relaxed. One cell's values scatter about the glass's. Springs hindered gas molecules from forming while it was hot, and where there is Si they also hinder any O from bonding to C or H. The density is an input. So fast a quench leaves far more dangling bonds than a real film has, and the composition may really crystallise or unmix. VASP then calculated the cells in r²SCAN+rVV10 at one k-point, without spin. A cell counts as relaxed if no force is over 0.15 eV/Å. A learned potential proposes how the ions follow a strain or a field, and directions in which it slides are pinned. That can leave one cell's modulus a fifth too high. The moduli are Voigt's averages, an upper bound. Neighbours are counted within 0.4 Å of the sum of their covalent radii but not across four-membered rings, and their means are over the atoms other than hydrogen. The mean bond length averages each kind of bond's median, and leaves out bonds to hydrogen. The formation energy is from the elements' crystals and molecules, whose runs had their own cutoff and k-meshes, with no correction. The electrons' responses are plain r²SCAN's. The spectrum is of independent electrons on a finer mesh, with the empty bands raised by HSE06's shift. The index is at 633 nm, from ε∞ in a finite field, with that spectrum's dispersion. A defect's absorption can pull a cell's index below √ε∞.", "check_against_measurements": {"summary": "Against measurements on deposited films, at their measured densities, this method's mean error, and its root-mean-square error in a change, were: Young's modulus 15% high and 31% (9 cases, and 4 with no value); index 31% high and 76% (10 cases, and 7 with no value); dielectric constant κ 4% low and 23% (13 cases, and 1 with no value). Over amorphous materials of all sorts, they were 1% high and 2% for 50 bond lengths, and 1% high and 13% for 53 coordination numbers. The index did no better than predicting no change. No formation energy or thermal conductivity was compared.", "properties": {"Young's modulus": {"bar": "missed, with an error in a change of 31%, against a bar of 22% and 143% for predicting no change", "least_change_taken_as_resolved": "37%"}, "dielectric constant κ": {"bar": "missed, with an error in a change of 23%, against a bar of 15% and 40% for predicting no change", "least_change_taken_as_resolved": "27%"}, "mean bond length": {"bar": "missed, with an error in a change of 2.7% among films, against a bar of 2% and 22% for predicting no change", "least_change_taken_as_resolved": "4%"}, "mean coordination number": {"bar": "missed, with an error in a change of 13% (15% among films), against a bar of 10% and 69% for predicting no change", "least_change_taken_as_resolved": "17%"}}, "failed": {"refractive index": "an error in a change of 76%, against a bar of 3.5% and 18% for predicting no change"}}, "atoms_in_the_cell": {"C": 94, "H": 22}, "density_g_per_cm3": 3.217, "youngs_modulus_gpa": 807.954, "mean_coordination": 3.862, "mean_bond_length_angstrom": 1.499, "formation_energy_ev_per_atom": 0.544, "pressure_gpa": 40.518, "bulk_modulus_gpa": 433.136, "shear_modulus_gpa": 339.731, "failures": [], "structure_from_the_learned_potential": {"cubic_cell_side_angstrom": 8.407, "positions_angstrom": {"C": [[7.618, 7.459, 1.374], [5.962, 0.203, 0.309], [6.496, 7.958, 2.433], [5.318, 4.044, 1.006], [6.409, 1.057, 6.52], [2.432, 7.926, 4.071], [7.145, 1.019, 4.296], [5.51, 4.881, 8.107], [1.322, 0.954, 7.482], [2.553, 5.785, 7.293], [1.526, 7.656, 0.761], [6.944, 2.43, 6.794], [8.074, 2.922, 2.351], [0.309, 5.784, 6.297], [4.761, 2.061, 8.23], [7.373, 5.171, 2.088], [2.66, 8.263, 5.358], [1.037, 1.8, 0.245], [4.507, 2.32, 3.043], [3.628, 5.57, 3.787], [1.004, 6.372, 2.733], [7.475, 6.227, 6.922], [0.286, 4.492, 4.11], [3.805, 2.104, 5.993], [5.355, 0.847, 7.62], [7.207, 6.654, 4.326], [5.197, 2.525, 5.295], [8.272, 4.58, 5.508], [4.171, 0.998, 3.548], [5.893, 4.286, 3.905], [0.439, 1.11, 6.318], [5.896, 1.222, 5.127], [0.299, 0.52, 2.638], [8.153, 5.702, 3.326], [3.818, 1.625, 0.898], [7.012, 5.291, 8.069], [3.891, 6.069, 2.478], [2.843, 7.376, 0.844], [4.411, 5.151, 5.845], [5.252, 6.442, 5.772], [7.947, 7.678, 7.454], [4.792, 0.368, 4.706], [7.708, 8.066, 4.886], [7.376, 0.022, 0.258], [5.086, 7.085, 7.086], [2.65, 2.356, 5.219], [3.786, 3.931, 1.139], [3.344, 6.164, 0.119], [5.844, 2.729, 0.573], [0.6, 3.523, 6.234], [5.027, 7.33, 4.541], [3.828, 0.522, 5.863], [3.173, 5.288, 1.425], [3.144, 0.182, 2.954], [4.812, 6.176, 8.276], [5.996, 4.693, 2.425], [8.132, 4.063, 1.454], [7.809, 4.001, 8.373], [7.923, 1.598, 1.934], [6.028, 3.435, 6.15], [4.958, 4.133, 6.913], [1.579, 3.25, 0.19], [4.884, 3.253, 4.113], [7.137, 2.668, 8.23], [3.022, 3.533, 8.251], [4.003, 2.932, 7.3], [4.312, 8.339, 7.114], [0.722, 3.99, 7.634], [1.024, 7.909, 7.83], [5.336, 5.975, 2.411], [7.676, 0.145, 6.32], [7.931, 2.213, 4.593], [7.06, 6.146, 0.964], [3.043, 5.662, 6.015], [1.756, 6.757, 3.905], [3.702, 7.56, 2.008], [1.157, 4.158, 1.376], [8.222, 2.368, 6.008], [3.561, 2.689, 1.943], [5.366, 7.945, 1.432], [6.753, 4.506, 5.329], [0.583, 7.628, 1.912], [7.965, 1.527, 0.477], [2.413, 5.648, 4.605], [1.145, 5.43, 7.459], [5.606, 6.541, 1.086], [1.74, 4.338, 4.292], [7.215, 0.708, 2.894], [6.628, 5.989, 5.628], [8.217, 3.167, 3.678], [1.925, 3.503, 5.502], [4.511, 4.663, 4.425], [1.753, 5.244, 1.826], [6.008, 6.964, 3.463]], "H": [[2.384, 1.783, 4.36], [2.217, 3.871, 3.456], [0.783, 5.93, 8.342], [2.958, 1.184, 0.476], [3.501, 8.268, 7.83], [5.501, 2.177, 2.615], [6.074, 7.418, 7.291], [2.886, 4.469, 7.762], [2.05, 7.738, 6.028], [0.704, 6.569, 5.671], [1.056, 0.873, 5.47], [4.035, 6.805, 4.221], [2.344, 1.07, 7.195], [6.02, 2.08, 1.409], [1.68, 7.348, 7.205], [4.357, 0.885, 1.411], [2.587, 4.07, 6.136], [1.519, 1.358, 1.096], [2.457, 0.775, 2.372], [0.333, 8.06, 4.616], [0.923, 0.918, 3.409], [2.54, 2.621, 2.317]]}}, "structure_relaxed_by_dft": {"cubic_cell_side_angstrom": 8.407, "positions_angstrom": {"C": [[7.622, 7.466, 1.372], [5.98, 0.271, 0.354], [6.5, 7.957, 2.432], [5.326, 4.059, 1.014], [6.407, 1.06, 6.521], [2.394, 7.915, 4.112], [7.123, 1.014, 4.291], [5.523, 4.889, 8.115], [1.32, 0.942, 7.481], [2.568, 5.802, 7.273], [1.546, 7.686, 0.791], [6.965, 2.437, 6.782], [8.056, 2.928, 2.327], [0.324, 5.774, 6.273], [4.768, 2.079, 8.238], [7.381, 5.175, 2.062], [2.709, 8.149, 5.427], [1.051, 1.804, 0.249], [4.456, 2.356, 3.061], [3.626, 5.518, 3.774], [0.996, 6.376, 2.714], [7.494, 6.22, 6.904], [0.307, 4.488, 4.066], [3.852, 2.077, 6.007], [5.368, 0.864, 7.633], [7.206, 6.652, 4.31], [5.203, 2.534, 5.3], [8.323, 4.561, 5.466], [3.772, 1.285, 3.801], [5.924, 4.291, 3.894], [0.418, 1.073, 6.327], [5.881, 1.232, 5.111], [0.275, 0.537, 2.644], [8.156, 5.707, 3.3], [3.807, 1.668, 0.893], [7.029, 5.296, 8.061], [3.906, 6.109, 2.491], [2.868, 7.427, 0.869], [4.439, 5.185, 5.837], [5.272, 6.464, 5.772], [7.944, 7.661, 7.447], [4.734, 0.412, 4.762], [7.685, 8.069, 4.872], [7.387, 0.016, 0.255], [5.117, 7.084, 7.101], [2.784, 2.16, 4.981], [3.787, 3.967, 1.133], [3.361, 6.192, 0.12], [5.858, 2.739, 0.578], [0.694, 3.475, 6.155], [4.998, 7.369, 4.519], [3.851, 0.487, 5.942], [3.184, 5.337, 1.426], [3.039, 0.256, 3.019], [4.828, 6.184, 8.275], [6.002, 4.7, 2.402], [8.16, 4.074, 1.429], [7.83, 4.001, 8.338], [7.898, 1.597, 1.923], [6.049, 3.449, 6.138], [4.979, 4.147, 6.905], [1.598, 3.264, 0.177], [4.921, 3.271, 4.099], [7.148, 2.674, 8.219], [3.036, 3.56, 8.243], [4.013, 2.952, 7.289], [4.349, 8.33, 7.169], [0.771, 3.972, 7.579], [1.035, 7.894, 7.839], [5.351, 5.992, 2.407], [7.648, 0.134, 6.327], [7.939, 2.199, 4.575], [7.072, 6.151, 0.949], [3.052, 5.663, 5.994], [1.753, 6.744, 3.908], [3.755, 7.648, 2.063], [1.173, 4.21, 1.327], [8.243, 2.349, 5.988], [3.547, 2.732, 1.934], [5.356, 7.975, 1.468], [6.784, 4.502, 5.293], [0.583, 7.654, 1.929], [7.975, 1.527, 0.472], [2.417, 5.613, 4.574], [1.16, 5.42, 7.431], [5.611, 6.571, 1.074], [1.771, 4.329, 4.186], [7.193, 0.722, 2.88], [6.654, 5.991, 5.611], [8.22, 3.156, 3.653], [2.029, 3.417, 5.296], [4.553, 4.686, 4.431], [1.752, 5.302, 1.794], [6.013, 6.97, 3.454]], "H": [[2.072, 1.404, 5.155], [2.226, 3.925, 3.309], [0.786, 5.909, 8.308], [2.938, 1.257, 0.453], [3.544, 8.271, 7.888], [5.38, 1.933, 2.681], [6.103, 7.4, 7.31], [2.891, 4.477, 7.733], [2.048, 7.678, 6.076], [0.713, 6.564, 5.649], [0.989, 0.715, 5.504], [4.028, 6.955, 4.214], [2.332, 1.067, 7.146], [6.031, 2.099, 1.425], [1.704, 7.312, 7.245], [4.275, 0.907, 1.427], [2.708, 3.93, 5.945], [1.527, 1.367, 1.106], [2.317, 0.746, 2.391], [0.31, 8.027, 4.587], [0.888, 0.95, 3.421], [2.513, 2.658, 2.277]]}}, "run_times": ["melt and quenches on learned NEPs in LAMMPS, and an anneal on PET-MAD-S 1.6, 6 runs (115 to 116 atoms): 7,447 to 7,952 s each on 4 vCPUs (AMD EPYC).", "r²SCAN+rVV10 relaxation in VASP, 6 runs (115 to 116 atoms): 227 to 827 s each on 16 vCPUs (AMD EPYC, Intel Xeon).", "r²SCAN response to a field in VASP, 2 runs (116 atoms): 429 to 1,479 s each on 16 vCPUs (AMD EPYC, Intel Xeon).", "r²SCAN+rVV10 force constants in VASP, 2 runs (116 atoms): 300 to 527 s each on 16 vCPUs (Intel Xeon).", "r²SCAN+rVV10 elastic constants in VASP, 6 runs (115 to 116 atoms): 361 to 1,569 s each on 16 vCPUs (AMD EPYC, Intel Xeon).", "HSE06 levels in VASP, 4 runs (115 to 116 atoms): 45 to 233 s each on 16 vCPUs (AMD EPYC, Intel Xeon).", "r²SCAN optical spectrum in VASP, 4 runs (115 to 116 atoms): 234 to 422 s each on 16 vCPUs (AMD EPYC, Intel Xeon).", "r²SCAN response to a field in VASP, with no result, 2 runs: 42 to 53 s each on 16 vCPUs (AMD EPYC)."]}